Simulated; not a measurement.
{"formula": "C18H10FeN6Ni", "space_group": "Pnnm", "property": "effective masses", "method": {"name": "r²SCAN+rVV10 without spin–orbit coupling or phonons, as the bare bands' conductivity masses, averaged over each edge's carriers at 300 K", "program": "The DFT code and BoltzTraP2 26.3.1"}, "notes": ["The layers lie in the ac plane.", "A carrier's mass is the harmonic mean over directions.", "The distance to the next band is the least at one k-point, among the states within 0.1 eV of the edge.", "Values are capped at 50 mₑ. A heavier mass is only rough, and the interpolation's noise can make it far too light.", "Coordinates of k are in the reciprocal axes of the conventional cell.", "The remaining notes are on the crystal's structure and ground state.", "The gap in r²SCAN+rVV10 is typically 20 to 30% too narrow, by our tests."], "caution": "Some of these results are doubtful; see the notes after them.", "values": {"electron_mass_mₑ": 2.2, "electron_masses_by_direction_mₑ": {"along b": 1.3, "along c": 3.2, "along a": 4.2}, "electron_mass_within_layers_mₑ": 3.6, "electron_density_of_states_mass_mₑ": 2.9, "effective_density_of_conduction_states_at_300_K_per_cm3": 1.2e+20, "conduction_bottom_at": "Γ", "distance_to_the_next_conduction_band_eV": 0.01, "hole_mass_mₑ": 3.5, "hole_masses_by_direction_mₑ": {"along c": 2.1, "along a": 2.5, "along b": "over 50"}, "hole_mass_within_layers_mₑ": 2.3, "hole_density_of_states_mass_mₑ": 4.8, "effective_density_of_valence_states_at_300_K_per_cm3": 2.6e+20, "valence_top_at": "zone-boundary point k = (0.5, 0, 0.5)", "distance_to_the_next_valence_band_eV": 0.0}, "structure": {"cell": {"a": 6.807, "b": 16.982, "c": 6.903}, "sites": [["Fe", "2a", 0, 0, 0], ["Ni", "2c", 0, 0.5, 0], ["C", "4g", 0.0374, 0.249, 0], ["C", "4g", 0.0763, 0.1681, 0], ["C", "4g", 0.1592, 0.7266, 0], ["C", "4g", 0.1938, 0.3041, 0], ["C", "4g", 0.2537, 0.8622, 0], ["C", "4g", 0.3046, 0.7834, 0], ["C", "4g", 0.3241, 0.3522, 0], ["C", "8h", 0.1864, 0.5146, 0.1873], ["N", "4g", 0.0658, 0.8864, 0], ["N", "8h", 0.1921, 0.0159, 0.1945], ["H", "4g", 0.1938, 0.6643, 0], ["H", "4g", 0.2257, 0.1463, 0], ["H", "4g", 0.364, 0.908, 0], ["H", "4g", 0.4379, 0.3954, 0], ["H", "4g", 0.458, 0.7667, 0]], "relaxed_in": "r²SCAN+rVV10", "starting_structure": "a measured one from the Crystallography Open Database"}, "ground_state": {"method": "r²SCAN+rVV10", "program": "dft", "energy_above_hull_meV_per_atom": 340, "magnetic_order": "none"}, "notes_on_the_results": {"notes": ["Holes, whose edge lies at the zone-boundary point k = (0.5, 0, 0.5): 2.12 mₑ along c, 2.53 along a and 870 along b, with a harmonic mean of 3.46. Within the layers the mass runs from 2.12 mₑ along c to 2.53 along a, with a harmonic mean of 2.31. Their density-of-states mass, with all bands and valleys, is 4.78 mₑ. Two bands meet at the edge, to within 5 meV.", "HSE06 puts the valence top at zone-boundary point k = (0.5, 0.5, 0.5), so the holes' masses may differ from these.", "The gap of these bands, 1.94 eV, is well under HSE06's with spin–orbit coupling, 3.28, but HSE06 can overstate the gaps of such compounds, so either may be the nearer.", "The remaining notes are on the crystal's structure and ground state.", "Its volume ends 12% smaller than in the measured structure from which it began. The calculation leaves out thermal and zero-point expansion.", "The crystal's relaxation began in space group P2_12_12 with 72 atoms in the primitive cell, and ended within 0.03 Å of the higher symmetry of space group Pnnm."], "on_the_method": {"known_error": "We have no test on bands as narrow as its holes', whose masses depend strongly on the functional, and whose real carriers often hop as small polarons."}}, "run_times": {"this_property": ["r²SCAN+rVV10 single point with band energies, 7 runs (72 atoms, 18 k-points): from 16 s (bands at 2 k-points) to 4.3 min (bands at 320 k-points) on 16 vCPUs (AMD EPYC), summing to 14 min.", "BoltzTraP2, band interpolation and Boltzmann transport (72 atoms, 12 bands, 477 irreducible k-points): 9 s on 4 vCPUs (AMD EPYC).", "Together these used 3.8 vCPU-hours."]}}